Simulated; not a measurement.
{"formula": "Ti3Ta2Co2", "space_group": "C2/m", "property": "magnetic ordering temperature, exchange couplings and magnons", "method": {"name": "r²SCAN linear response, with a classical Monte Carlo", "program": "The DFT code and UppASD 6.0.2"}, "notes": ["The spins are turned slightly, with all the electrons free to relax, and the energy is mapped on E = −Σ J e·e over pairs of unit vectors, so a positive J favours parallel spins.", "The Curie–Weiss temperature is much rougher than an ordering temperature, and can have the wrong sign where couplings compete.", "A coupling's neighbours are the number of such pairs that an atom of its first site has, on average.", "An element's sites are numbered as they come in the structure.", "The values leave out spin–orbit coupling.", "The remaining notes are on the crystal's structure and ground state.", "r²SCAN puts the magnetic metals Cr, Fe and Co too low in energy beside many of their compounds, so one that has been made can seem unstable, most of all where that element is among its competing phases.", "r²SCAN can give a metal moments that are too large, or that the real one lacks, and can choose the wrong order."], "caution": "Some of these results are doubtful; see the notes after them.", "values": {"curie_temperature_K": 96, "mean_field_temperature_K": 146, "curie_weiss_temperature_K": 146, "model_keeps_the_order": true, "magnon_bandwidth_meV": 224, "spin_wave_stiffness_meV_Å2": 752, "exchange_stiffness_pJ_per_m": 1.6, "mean_spins_by_hirshfeld_partitioning_μB": {"Co": 0.53}, "chief_couplings": [{"pair": "Co–Co", "distance_Å": 2.96, "neighbours": 2, "J_meV": 10.7}, {"pair": "Co–Co", "distance_Å": 3.81, "neighbours": 1, "J_meV": -1.6}, {"pair": "Co–Co", "distance_Å": 3.96, "neighbours": 2, "J_meV": -0.5}, {"pair": "Co–Co", "distance_Å": 4.82, "neighbours": 2, "J_meV": 0.7}, {"pair": "Co–Co", "distance_Å": 5.91, "neighbours": 2, "J_meV": 3.4}, {"pair": "Co–Co", "distance_Å": 6.39, "neighbours": 1, "J_meV": 3.0}, {"pair": "Co–Co", "distance_Å": 6.48, "neighbours": 2, "J_meV": 0.6}]}, "structure": {"cell": {"a": 10.346, "b": 2.955, "c": 7.748, "beta": 115.08}, "sites": [["Ti", "2a", 0, 0, 0], ["Ti", "4i", 0.1101, 0, 0.4445], ["Ta", "4i", 0.3438, 0, 0.1733], ["Co", "4i", 0.3356, 0, 0.762]], "relaxed_in": "r²SCAN", "starting_structure": "a calculated one from the Alexandria database"}, "ground_state": {"method": "r²SCAN", "program": "dft", "energy_above_hull_meV_per_atom": 100, "magnetic_order": "ferromagnetic", "kind_of_order_is_decided_in_this_method": false}, "notes_on_the_results": {"notes": ["In this calculation it is a metal. The moments on Ti1 (0.17 μB) and Ti2 (0.12 μB) count as induced, and not as spins. Induced moments are by Hirshfeld's partitioning. The spins of Co are given the atoms' own moments, by Hirshfeld's partitioning, since the DFT code's figure for the moment that turns with each is much smaller, or of the other sign. The magnons depend on that choice, and are rough.", "All of one atom's couplings add up to: Co +37.7 meV. The model fades them out between 12 and 24 Å, and each sum is of the faded ones, though the chief couplings are given whole.", "In the model this order is stable against every small turn, so no spiral, canting or other order lies lower.", "Moments this small change their size as they turn, which the model leaves out, so the temperatures may be wrong by a factor of two or more.", "The magnons are from linear spin-wave theory without anisotropy. Their stiffness is the geometric mean of three principal values that run from 230 to 2300 meV Å². The stiffness is for the crystal's own net moment, which is 0.53 times the sum of the model's spins. The higher magnons would be broadened by the electrons' spin flips. The model holds these small moments at a fixed size, so its magnons may be far off.", "The response is on a k-mesh of 800 points, with a smearing of 0.1 eV.", "A metal's distant couplings converge slowly. In our test on 142 metals of up to 16 atoms, by the force theorem, a k-mesh 1.5 times as fine, with the couplings faded out by 36 Å, changed the mean-field temperature by a median 1%. It changed those stiffnesses and magnon speeds that we would give as values by a median 3%, and one in ten by over 14%, and it reversed the order's stability against small turns in 9 of the metals.", "The remaining notes are on the crystal's structure and ground state.", "The magnetic order is undecided, since the lowest states are too close to rank with confidence."]}, "run_times": {"this_property": ["r²SCAN single point (7 atoms, 144 k-points, spin-polarised, light settings): 13 s on 4 vCPUs (Intel Xeon).", "r²SCAN single point with exchange couplings (7 atoms, 800 k-points, spin-polarised): 19 min on 8 vCPUs (Intel Xeon).", "UppASD, classical Heisenberg Monte Carlo temperature scan with the model's ground state and spin waves (2 spins and 1,088 couplings per cell, supercells of some thousands of spins): 7.4 min on 2 vCPUs (AMD EPYC).", "Together these used 2.8 vCPU-hours."]}}